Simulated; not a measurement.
{"formula": "CsGaS3", "space_group": "P2_1/c", "property": "band gap under pressure", "method": {"name": "r²SCAN+rVV10, from cells of slightly less and more volume with the shape and atoms relaxed, at 0 K", "program": "dft", "known_error": "In our tests of r²SCAN on nine mostly stiff crystals without moments, the gap's dE/d ln V was on average 1.0 eV from the measured one and its dE/dP 7 meV per GPa, though a soft crystal's error per GPa can be many times that."}, "notes": ["The remaining notes are on the crystal's structure and ground state.", "The gap in r²SCAN+rVV10 is typically 20 to 30% too narrow, by our tests."], "caution": "Some of these results are doubtful; see the notes after them.", "values": {"gap_slope_with_pressure_meV_per_GPa": 22.3, "gap_slope_with_log_volume_eV": -0.36, "least_direct_gap_slope_with_log_volume_eV": -0.76, "hydrostatic_bulk_modulus_GPa": 16.2}, "structure": {"cell": {"a": 7.489, "b": 12.443, "c": 6.373, "beta": 107.95}, "sites": [["Cs", "4e", 0.2444, 0.0829, 0.2112], ["Ga", "4e", 0.3136, 0.7278, 0.3623], ["S", "4e", 0.0554, 0.6733, 0.8678], ["S", "4e", 0.1977, 0.5818, 0.1453], ["S", "4e", 0.4882, 0.6724, 0.6992]], "relaxed_in": "r²SCAN+rVV10", "starting_structure": "a calculated one from the Materials Project"}, "ground_state": {"method": "r²SCAN+rVV10", "program": "dft", "energy_above_hull_meV_per_atom": 13, "band_gap_eV": 2.85, "magnetic_order": "none"}, "notes_on_the_results": {"notes": ["With 2% less and more volume (steps of 0.02 in ln V), and the shape and atoms relaxed, the pressure changes by +0.34 and −0.30 GPa, which is a bulk modulus of 16.2 GPa. Each 1% of volume changes a by 0.44%, b by 0.29% and c by 0.26%, and the angles too.", "The r²SCAN+rVV10 gap changes by +7 meV when squeezed and by −8 meV when stretched, so dE/d ln V is −0.36 eV and dE/dP is 22.3 meV per GPa.", "The least direct gap changes by +15 meV when squeezed and by −15 meV when stretched, so its dE/d ln V is −0.76 eV and its dE/dP is 47.0 meV per GPa.", "A slope of under 1 eV in the volume is within the method's error, so even its sign is unsure."]}, "run_times": {"this_property": ["r²SCAN+rVV10 relaxation in a fixed cell, 9 runs (20 atoms, 90 k-points): from 19 s (1 step) to 46 s (7 steps) on 16 vCPUs (AMD EPYC), summing to 4.6 min.", "r²SCAN+rVV10 single point with band energies, 3 runs (20 atoms, bands at 32 k-points): from 11 s (20 k-points) to 14 s (18 k-points) on 16 vCPUs (AMD EPYC), summing to 38 s.", "Together these used 83 vCPU-minutes."]}}